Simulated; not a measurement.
{"formula": "Al7BN8", "space_group": "Cm", "property": "band gap under pressure", "method": {"name": "r²SCAN, from cells of slightly less and more volume with the shape and atoms relaxed, at 0 K", "program": "dft", "known_error": "In our tests of r²SCAN on nine mostly stiff crystals without moments, the gap's dE/d ln V was on average 1.0 eV from the measured one and its dE/dP 7 meV per GPa, though a soft crystal's error per GPa can be many times that."}, "notes": ["The remaining notes are on the crystal's structure and ground state.", "The gap in r²SCAN is typically 20 to 30% too narrow, by our tests."], "structure": {"cell": {"a": 9.765, "b": 6.091, "c": 7.182, "beta": 132.7}, "sites": [["Al", "2a", 0, 0, 0], ["Al", "2a", 0.0951, 0, 0.6771], ["Al", "2a", 0.5158, 0, 0.004], ["Al", "4b", 0.2637, 0.2519, 0.5113], ["Al", "4b", 0.3422, 0.2446, 0.1726], ["B", "2a", 0.5887, 0, 0.6741], ["N", "2a", 0.3235, 0, 0.0039], ["N", "2a", 0.4203, 0, 0.6709], ["N", "2a", 0.7938, 0, 0.9766], ["N", "2a", 0.9055, 0, 0.6749], ["N", "4b", 0.0727, 0.2707, 0.5221], ["N", "4b", 0.1504, 0.2458, 0.1743]], "relaxed_in": "r²SCAN", "starting_structure": "an ordered model of a disordered alloy, made by putting other elements into a structure from the Materials Project or the Crystallography Open Database and relaxing it with the learned potential PET-OMat"}, "values": {"gap_slope_with_pressure_meV_per_GPa": 17.9, "gap_slope_with_log_volume_eV": -3.95, "least_direct_gap_slope_with_log_volume_eV": null, "hydrostatic_bulk_modulus_GPa": 221}, "ground_state": {"method": "r²SCAN", "program": "dft", "energy_above_hull_meV_per_atom": 136, "band_gap_eV": 4.34, "magnetic_order": "none"}, "notes_on_the_results": {"notes": ["With 2% less and more volume (steps of 0.02 in ln V), and the shape and atoms relaxed, the pressure changes by +4.59 and −4.25 GPa, which is a bulk modulus of 221 GPa. Each 1% of volume changes a by 0.35%, b by 0.34% and c by 0.34%, and the angles too.", "The r²SCAN gap changes by +75 meV when squeezed and by −83 meV when stretched, so dE/d ln V is −3.95 eV and dE/dP is 17.9 meV per GPa.", "The least direct gap is given no slope, since the cell folds the bands of a smaller one."]}, "run_times": {"this_property": ["r²SCAN relaxation in a fixed cell, 7 runs (16 atoms, 240 k-points): from 7 s to 19 s (both of those: 3 steps) on 16 vCPUs, summing to 94 s.", "r²SCAN single point with band energies, 3 runs (16 atoms, bands at 63 k-points): from 11 s (60 k-points) to 14 s (4×4×4 k-mesh) on 4 vCPUs (AMD EPYC), summing to 37 s.", "Together these used 28 vCPU-minutes."]}}